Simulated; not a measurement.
{"formula": "CaLaAgFeO6", "space_group": "P1", "property": "band gap", "method": {"name": "HSE06, without phonons or spin–orbit coupling", "program": "dft", "known_error": "In our tests on 44 magnetic insulators of 3d metals, HSE06 missed the measured gap, mostly an edge of absorption, by 0.7 eV on average, and was usually too wide."}, "notes": ["Whether the gap is direct is judged in the zone of the magnetic cell, which is twice as large as the crystal's primitive cell and folds its bands.", "HSE06 can hold up moments and open a false gap in a compound that is really a metal, as many with one d electron or a mixed valence are.", "The remaining notes are on the crystal's structure and ground state.", "r²SCAN+U can choose the wrong magnetic order, or give one to a crystal that really has none."], "structure": {"cell": {"a": 5.62, "b": 5.849, "c": 7.617, "alpha": 89.38, "beta": 89.75, "gamma": 84.58}, "sites": [["Ag", "1a", 0, 0, 0], ["Ag", "1a", 0.4977, 0.4968, 0.4977], ["Ca", "1a", -0.0001, 0.4351, 0.7455], ["Ca", "1a", 0.4824, 0.0615, 0.2452], ["La", "1a", 0.5152, 0.9401, 0.7489], ["La", "1a", 0.9996, 0.5528, 0.2451], ["Fe", "1a", 0.0013, 0.9976, 0.4976], ["Fe", "1a", 0.4992, 0.4911, 0.995], ["O", "1a", 0.0936, 0.0411, 0.7457], ["O", "1a", 0.159, 0.2483, 0.4442], ["O", "1a", 0.2375, 0.3345, 0.0345], ["O", "1a", 0.3096, 0.8008, 0.0491], ["O", "1a", 0.3129, 0.8077, 0.4487], ["O", "1a", 0.3936, 0.5335, 0.75], ["O", "1a", 0.5916, 0.4549, 0.2437], ["O", "1a", 0.6844, 0.1873, 0.9564], ["O", "1a", 0.6967, 0.1942, 0.5465], ["O", "1a", 0.762, 0.6459, 0.9516], ["O", "1a", 0.8534, 0.739, 0.5515], ["O", "1a", 0.8944, 0.9585, 0.2517]], "relaxed_in": "r²SCAN+U (U = 2.5 eV on Fe)", "starting_structure": "a calculated one from the Alexandria database"}, "values": {"band_gap_eV": 1.06, "gap_type": "direct", "least_direct_gap_eV": 1.06, "sizes_of_the_largest_moments_within_atomic_spheres_μB": {"Fe": 3.29}}, "ground_state": {"method": "r²SCAN+U", "program": "dft", "energy_above_hull_meV_per_atom": 77, "band_gap_eV": 0.36, "magnetic_order": "antiferromagnetic"}, "run_times": {"this_property": ["HSE06 single point with band energies (40 atoms, 16 k-points, bands at 5 k-points, spin-polarised): 3.0 min on 32 vCPUs (AMD EPYC)."]}}